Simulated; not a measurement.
{"formula": "LaAgC", "space_group": "C2/m", "property": "optical response and colour of a metal", "method": {"name": "r²SCAN", "program": "dft", "known_error": "In our tests on 21 metals, its reflectance near 633 nm missed the measured one by 4 percentage points in the median, but by 19 to 28 in copper, TiN and AuAl₂, and in an earlier test by 38 in VN."}, "notes": ["The spectrum is that of independent particles, without local fields or spin–orbit coupling. The free electrons' damping isn't calculated, but taken as 0.1 eV. The transitions between bands are smeared by 0.1 eV, and their lifetimes, which would smooth peaks and dips, are left out.", "A reflectance is a flat surface's at normal incidence, and the colour is that of its mirror reflection in daylight. They and ε are means over polarisations. The film is free-standing and has that mean ε, and the sunlight is AM1.5G. The sphere is far smaller than the wavelength, and a value for a range is a mean over photon energy.", "r²SCAN puts the filled d bands of Ag too high, so any transitions from them begin too low, in a true metal by some tenths of an eV. r²SCAN misplaces the f levels of La, so the transitions from or to them are unreliable.", "The lowest plasmon is taken as the first energy at which ε₁ rises through zero with an ε₂ under 2, or under 5 if that zero is sharp. The strongest peak of energy loss can lie far higher. Over 8 eV ε₁ often grazes zero, so the plasmon can be many eV wide, and another zero could have counted. Its energy hasn't been tested against measurement."], "structure": {"cell": {"a": 8.359, "b": 4.143, "c": 7.449, "beta": 104.1}, "sites": [["La", "4i", 0.1066, 0, 0.3112], ["Ag", "4i", 0.3526, 0, 0.0367], ["C", "4i", 0.4197, 0, 0.4588]], "relaxed_in": "r²SCAN", "starting_structure": "a calculated one from the Alexandria database"}, "values": {"unscreened_plasma_energy_of_free_electrons_eV": 3.17, "least_unscreened_plasma_energy_over_polarisations_eV": 2.41, "polarisation_of_plasmon_and_onset": "in the direction in which the crystal conducts best", "lowest_plasmon_eV": 11.94, "interband_onset_eV": null, "reflectance_percent": {"450 nm": 38, "550 nm": 48, "633 nm": 49, "650 nm": 49}, "permittivity_at_633_nm": {"ε1": -1.7, "ε2": 13}, "interband_ε2": {"0.5 eV": 47, "0.75 eV": 34, "1 eV": 23, "1.25 eV": 16, "1.5 eV": 15, "2 eV": 12, "3 eV": 6.1, "5 eV": 6.1}, "plasmonic_quality_−ε1/ε2_at_633_nm": 0.13, "colour_CIELAB": {"L*": 74, "a*": -2, "b*": 11, "C*": 11}, "sunlight_absorbed_by_an_opaque_piece_percent": 49, "daylight_through_a_10_nm_film_percent": 41, "width_of_hyperbolic_range_eV": 0.0, "absorption_of_a_small_sphere_in_water_um2_per_um3": {"400 to 700 nm": 28, "700 to 1350 nm": 8.0}, "mean_interband_ε2_from_800_to_2500_nm": 25}, "ground_state": {"method": "r²SCAN", "program": "dft", "energy_above_hull_meV_per_atom": 47, "magnetic_order": "none"}, "notes_on_the_results": {"notes": ["The free electrons' plasma energy is 3.17 eV (3.8 nearly perpendicular to the bc plane, 3.2 along b and 2.4 at 4° from c). The plasmon is given for light polarised in the direction in which the crystal conducts best. That polarisation's ε₁ first rises through zero at 2.82 eV, but with an ε₂ of 5.8 that is too damped to count as a plasmon. The lowest zero that is sharp, or has little loss, is the plasmon at 11.94 eV.", "For light polarised in the direction in which the crystal conducts best, the ε₂ of the transitions between bands is already over 1 at 0.3 eV, the lowest energy that is looked at, so no onset is given. A clear window, in which it stays under 1 just above the plasmon, is looked for only where the plasmon lies under 5 eV.", "At 633 nm, by axis, ε is −4.7 + 12i along b, −3.0 + 13i at 6° from a and 2.6 + 13i nearly perpendicular to the ab plane. Depending on the polarisation, the reflectance runs from 45 to 55%, a contrast of 10 points.", "The absorption of a small sphere of it in water has no strong, clear peak between 0.5 and 5 eV, but rises to 67 μm² per μm³ by 5 eV. The sphere's plasmon needs ε₁ near −3.5 and a small ε₂.", "From 1.04 eV to 3.25 eV, ε₁ is negative for one polarisation and positive for another, and that is the widest of several such stretches. But to count as hyperbolic it has to be larger in size than ε₂ in both, and no such range is 0.05 eV wide. Within that stretch it comes nearest at 1.31 eV, where ε is −8.7 + 16i perpendicular to the bc plane and 6.2 + 11i along c."]}, "run_times": {"this_property": ["r²SCAN single point with independent-particle optics (6 atoms, 576 k-points, 144-point k-mesh for the optics, 97 bands, k·p interpolation between the k-points): 1.8 min on 4 vCPUs (Intel Xeon)."]}}